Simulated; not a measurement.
{"formula": "AuIn5Se8", "space_group": "P-42m", "property": "large polarons", "method": {"name": "r²SCAN+rVV10, by Fröhlich's model and Feynman's solution of it, from the band masses, the Born charges and the vibrations at Γ, with the response to a field in r²SCAN", "program": "dft", "known_error": "In our tests on six simple semiconductors and halides, the electrons' coupling lay within 20% of the value that follows from measurements in five (listed by Devreese, arXiv:cond-mat/0004497) and was half of it in CuCl (whose measured phonon we took from memory), and holes, edges of d or f bands and compounds of Pb, Bi or Po weren't tested."}, "notes": ["Spin–orbit coupling is left out. Where an edge is made of the levels of Au or In or Se, other than s levels, it can change that carrier's mass severalfold, and the other values change with the mass.", "Masses are in electron masses, at the polar phonons' energy from each band edge, and α is the Fröhlich coupling. The model leaves out short-range forces, which can trap a carrier whatever its α."], "caution": "Some of these results are doubtful; see the notes after them.", "values": {"electron_frohlich_coupling": null, "electron_polaron_binding_meV": null, "electron_polaron_mass_m_e": null, "hole_frohlich_coupling": null, "hole_polaron_binding_meV": null, "hole_polaron_mass_m_e": null, "mean_longitudinal_polar_phonon_meV": null}, "structure": {"cell": {"a": 5.794, "c": 11.662}, "sites": [["Au", "1a", 0, 0, 0], ["In", "1b", 0.5, 0.5, 0.5], ["In", "4m", 0, 0.5, 0.2433], ["Se", "4n", 0.2245, 0.2245, 0.3875], ["Se", "4n", 0.2757, 0.2757, 0.8876]], "relaxed_in": "r²SCAN+rVV10", "starting_structure": "a calculated one, made by putting other elements into a structure from the Materials Project or the Crystallography Open Database and relaxing it with the learned potential PET-OMat"}, "ground_state": {"method": "r²SCAN+rVV10", "program": "dft", "energy_above_hull_meV_per_atom": 26, "magnetic_order": "none"}, "notes_on_the_results": {"notes": ["A vibration at Γ is imaginary, at 22i cm⁻¹, so the crystal would distort. That vibration's kinetic energy is 78% Au and 17% Se.", "ε∞ is 8.32. What follows is for the undistorted crystal, and leaves out any vibration that stays imaginary with the long wave's own field. By the others, 1/ε∞ − 1/ε₀, as a mean over directions, is 0.0379. The longitudinal polar modes that screen most lie between 11 and 29 meV. Of all this, only ε∞ counts as a value.", "Electrons, at Γ: the conductivity mass is 0.098, and α uses ⟨√m⟩² = 0.098. Summed over the polar modes, α is 0.30, and with a mean phonon of 22 meV the length √(ħ/2mω) is 42.4 Å. The polaron is bound by 6.6 meV, and its mass is 0.10. None of these numbers for the electrons counts as a value, since the crystal would distort.", "Holes, at A: the conductivity mass is 1.4, and α uses ⟨√m⟩² = 1.9, over 2 bands. Summed over the polar modes, α is 1.34, and with a mean phonon of 22 meV the length √(ħ/2mω) is 9.6 Å. The polaron is bound by 29.5 meV, and its mass is 2.0. With the band's anisotropy, the coupling is taken to add to the polaron's mass as α = 1.66 would in a round band. By direction and band, the masses run from about 0.32 to 11 or more, so one mass stands for them only roughly. Another valley at Γ, 0.09 eV further from the gap, is left out. None of these numbers for the holes counts as a value, since the crystal would distort.", "With so narrow a calculated gap, ε∞ and a light band's mass can be far off, and the polarons' values with them.", "The remaining notes are on the crystal's structure and ground state.", "In r²SCAN+rVV10, a gap as narrow as this crystal's is often half the real one, or less."]}, "run_times": {"this_property": ["r²SCAN+rVV10 finite-difference Γ-point phonons with their ground state (14 atoms, 100 k-points): 3.8 min on 16 vCPUs (Intel Xeon).", "r²SCAN+rVV10 finite-difference Γ-point phonons with their ground state (14 atoms, 384 k-points): 25 s on one H100 GPU.", "r²SCAN DFPT permittivity and Born charges with their ground state (14 atoms, 100 k-points, further k-points of its own for the field's response): 87 s on 16 vCPUs (AMD EPYC).", "r²SCAN+rVV10 single point with band energies, 4 runs (14 atoms, 64 k-points): from 11 s (bands at 3 k-points) to 62 s (bands at 49 k-points) on 4 vCPUs, summing to 2.2 min.", "Together these used 93 vCPU-minutes and 25 s of an H100."]}}